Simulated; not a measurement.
{"material": "amorphous B₀.₅Be₀.₅O₀.₉₁N₀.₂₃ on 4H-SiC", "family": "amorphous insulators on GaN and silicon carbide", "design": {"channel": "4H-SiC", "host": "B", "guest": "Be", "share": 0.5, "nitrogen": 0.2}, "what": "one periodic stack of amorphous B₀.₅Be₀.₅O₀.₉₁N₀.₂₃ and 4H-SiC(0001), with two interfaces", "formula": "Be32B32C120H24N16O68Si120", "method": "Quenched from the melt with the learned potential PET-MAD, and partly relaxed in r²SCAN with the channel's inner planes held. The barriers use this stack's line-up, HSE06 edges for the channel, and dielectric-dependent PBE0 edges for the vibrating glass. The channel is two mirrored halves, whose backs are capped with hydrogen and face each other across a gap.", "check_against_measurements": {"summary": "Barriers for holes were compared with 18 photoemission values from three groups, mostly of simple oxides on GaN. A change of insulator within one group's values was 0.63 eV off, against 1.03 eV for predicting no change, but among the metal oxides alone it was hardly better than predicting no change. Barriers for electrons failed the same check (1.6 eV off, no better than no change), and oxynitrides, the interface's own dipole and the other properties are unchecked.", "properties": {"barrier for holes": {"bar": "missed, with an error in a change of 0.63 eV, where 0.5 was allowed and predicting no change gives 1.03", "least_change_taken_as_resolved": "0.65 eV"}}, "failed": {"barrier for electrons": "an error in a change of 1.63 eV, against a bar of 0.50 and 1.60 for predicting no change"}}, "known_limit": "Against 12 measured cases on GaN and SiC, ten of this method's conduction edges were within about 0.8 eV, as often high as low. MgO's was about 3 eV too low, and that of an oxide of Al and Ti 1.5 eV too high. So a change in the barrier for electrons between insulators was no better than predicting none.", "caveats": ["By our own rule, a cell is partly crystallised if its cations' strongest Bragg peak is over half a perfect crystal's. Glassy ones have 0.15 to 0.4 of it, and some lie between.", "The hybrid's gaps of these glasses can miss those of real films by about 2 eV either way. Silica's is 9.9 eV against a measured 8.9 (Afanas'ev and Stesmans, 2000), and MgO's barriers on GaN are 2.3 eV for holes and 0.1 for electrons, against a measured 1.2 and 2.8 (Supardan and colleagues, 2019)."], "quench_ps": 14.1, "partly_crystallised": false, "strongest_bragg_peak_of_the_cations": 0.126, "barriers_ev": {"electrons": 1.963, "holes": 2.527}, "r2scan_gap_at_one_k_point_ev": 2.838, "largest_force_left_ev_angstrom": 0.397, "structure_from_learned_potential": {"lattice_angstrom": [[9.228, 5.328, 0.0], [-9.228, 5.328, 0.0], [0.0, 0.0, 45.432]], "sites_fractional": [["Si", 0.0091, 0.5022, 0.6051], ["Si", 0.1548, 0.8291, 0.6039], ["Si", 0.0097, 0.0124, 0.6036], ["Si", 0.1772, 0.3475, 0.6035], ["Si", 0.3355, 0.6811, 0.6035], ["Si", 0.3292, 0.1649, 0.6015], ["Si", 0.4973, 0.5006, 0.6005], ["Si", 0.6668, 0.8343, 0.602], ["Si", 0.5005, 0.0048, 0.6021], ["Si", 0.6609, 0.3334, 0.6039], ["Si", 0.8345, 0.682, 0.6029], ["Si", 0.8336, 0.1755, 0.6038], ["C", 0.1665, 0.6693, 0.5892], ["C", 0.3294, 0.9962, 0.5892], ["C", 0.1699, 0.1772, 0.5886], ["C", 0.3369, 0.5127, 0.5886], ["C", 0.504, 0.8398, 0.5891], ["C", 0.498, 0.3341, 0.5883], ["C", 0.6651, 0.6681, 0.5884], ["C", 0.8358, 0.0052, 0.5917], ["C", 0.6671, 0.1712, 0.5889], ["C", 0.8362, 0.5057, 0.5935], ["C", 0.0009, 0.8427, 0.5882], ["C", 0.0037, 0.3362, 0.5899], ["Si", 0.1665, 0.6668, 0.5479], ["Si", 0.3321, 0.9986, 0.5479], ["Si", 0.1671, 0.1687, 0.5476], ["Si", 0.3334, 0.5023, 0.5474], ["Si", 0.5002, 0.834, 0.5475], ["Si", 0.4997, 0.333, 0.5473], ["Si", 0.6666, 0.6669, 0.5472], ["Si", 0.8342, 0.0013, 0.5484], ["Si", 0.6667, 0.1675, 0.5477], ["Si", 0.8343, 0.501, 0.5492], ["Si", 0.0008, 0.8354, 0.5475], ["Si", 0.0008, 0.3338, 0.5481], ["C", 0.1667, 0.5, 0.534], ["C", 0.3333, 0.8333, 0.534], ["C", 0.1667, 1.0, 0.534], ["C", 0.3333, 0.3333, 0.534], ["C", 0.5, 0.6667, 0.534], ["C", 0.5, 0.1667, 0.534], ["C", 0.6667, 0.5, 0.534], ["C", 0.8333, 0.8333, 0.534], ["C", 0.6667, 1.0, 0.534], ["C", 0.8333, 0.3333, 0.534], ["C", 0.0, 0.6667, 0.534], ["C", 0.0, 0.1667, 0.534], ["Si", 0.1667, 0.5, 0.4924], ["Si", 0.3333, 0.8333, 0.4924], ["Si", 0.1667, 1.0, 0.4924], ["Si", 0.3333, 0.3333, 0.4924], ["Si", 0.5, 0.6667, 0.4924], ["Si", 0.5, 0.1667, 0.4924], ["Si", 0.6667, 0.5, 0.4924], ["Si", 0.8333, 0.8333, 0.4924], ["Si", 0.6667, 1.0, 0.4924], ["Si", 0.8333, 0.3333, 0.4924], ["Si", 0.0, 0.6667, 0.4924], ["Si", 0.0, 0.1667, 0.4924], ["C", 0.1667, 0.6667, 0.4785], ["C", 0.3333, 0.0, 0.4785], ["C", 0.1667, 0.1667, 0.4785], ["C", 0.3333, 0.5, 0.4785], ["C", 0.5, 0.8333, 0.4785], ["C", 0.5, 0.3333, 0.4785], ["C", 0.6667, 0.6667, 0.4785], ["C", 0.8333, 0.0, 0.4785], ["C", 0.6667, 0.1667, 0.4785], ["C", 0.8333, 0.5, 0.4785], ["C", 0.0, 0.8333, 0.4785], ["C", 0.0, 0.3333, 0.4785], ["Si", 0.1667, 0.6667, 0.4369], ["Si", 0.3333, 0.0, 0.4369], ["Si", 0.1667, 0.1667, 0.4369], ["Si", 0.3333, 0.5, 0.4369], ["Si", 0.5, 0.8333, 0.4369], ["Si", 0.5, 0.3333, 0.4369], ["Si", 0.6667, 0.6667, 0.4369], ["Si", 0.8333, 0.0, 0.4369], ["Si", 0.6667, 0.1667, 0.4369], ["Si", 0.8333, 0.5, 0.4369], ["Si", 0.0, 0.8333, 0.4369], ["Si", 0.0, 0.3333, 0.4369], ["C", 1.0, 0.5, 0.4232], ["C", 0.1667, 0.8333, 0.4232], ["C", 0.0, 0.0, 0.4232], ["C", 0.1667, 0.3333, 0.4232], ["C", 0.3333, 0.6667, 0.4232], ["C", 0.3333, 0.1667, 0.4232], ["C", 0.5, 0.5, 0.4232], ["C", 0.6667, 0.8333, 0.4232], ["C", 0.5, 1.0, 0.4232], ["C", 0.6667, 0.3333, 0.4232], ["C", 0.8333, 0.6667, 0.4232], ["C", 0.8333, 0.1667, 0.4232], ["Si", 1.0, 0.5, 0.3815], ["Si", 0.1667, 0.8333, 0.3815], ["Si", 0.0, 0.0, 0.3815], ["Si", 0.1667, 0.3333, 0.3815], ["Si", 0.3333, 0.6667, 0.3815], ["Si", 0.3333, 0.1667, 0.3815], ["Si", 0.5, 0.5, 0.3815], ["Si", 0.6667, 0.8333, 0.3815], ["Si", 0.5, 1.0, 0.3815], ["Si", 0.6667, 0.3333, 0.3815], ["Si", 0.8333, 0.6667, 0.3815], ["Si", 0.8333, 0.1667, 0.3815], ["C", 0.1667, 0.6667, 0.3676], ["C", 0.3333, 0.0, 0.3676], ["C", 0.1667, 0.1667, 0.3676], ["C", 0.3333, 0.5, 0.3676], ["C", 0.5, 0.8333, 0.3676], ["C", 0.5, 0.3333, 0.3676], ["C", 0.6667, 0.6667, 0.3676], ["C", 0.8333, 0.0, 0.3676], ["C", 0.6667, 0.1667, 0.3676], ["C", 0.8333, 0.5, 0.3676], ["C", 0.0, 0.8333, 0.3676], ["C", 0.0, 0.3333, 0.3676], ["H", 0.1667, 0.6667, 0.3441], ["H", 0.3333, 0.0, 0.3441], ["H", 0.1667, 0.1667, 0.3441], ["H", 0.3333, 0.5, 0.3441], ["H", 0.5, 0.8333, 0.3441], ["H", 0.5, 0.3333, 0.3441], ["H", 0.6667, 0.6667, 0.3441], ["H", 0.8333, 0.0, 0.3441], ["H", 0.6667, 0.1667, 0.3441], ["H", 0.8333, 0.5, 0.3441], ["H", 0.0, 0.8333, 0.3441], ["H", 0.0, 0.3333, 0.3441], ["Si", 0.9938, 0.4921, 0.997], ["Si", 0.1674, 0.8377, 0.9993], ["Si", 0.0014, 0.0073, 0.0001], ["Si", 0.1705, 0.3327, 0.0034], ["Si", 0.3376, 0.6726, 0.0009], ["Si", 0.3276, 0.1598, 0.0002], ["Si", 0.4943, 0.4996, 0.9989], ["Si", 0.6609, 0.8412, 0.9969], ["Si", 0.5006, 0.0082, 0.002], ["Si", 0.6666, 0.3312, 0.0007], ["Si", 0.8332, 0.6676, 0.9965], ["Si", 0.837, 0.1679, 0.0028], ["C", 0.1629, 0.6652, 0.0109], ["C", 0.3317, 0.9994, 0.0152], ["C", 0.1669, 0.1647, 0.0159], ["C", 0.3341, 0.5038, 0.0148], ["C", 0.4996, 0.8395, 0.0146], ["C", 0.4971, 0.3317, 0.0118], ["C", 0.6638, 0.6695, 0.0102], ["C", 0.8311, 0.9975, 0.0135], ["C", 0.6692, 0.1689, 0.0156], ["C", 0.8318, 0.5005, 0.0126], ["C", 0.9988, 0.8361, 0.0121], ["C", 0.0029, 0.3347, 0.0147], ["Si", 0.1653, 0.6661, 0.0543], ["Si", 0.3327, 0.9996, 0.056], ["Si", 0.1666, 0.1656, 0.0564], ["Si", 0.3339, 0.5011, 0.0559], ["Si", 0.5004, 0.8346, 0.0556], ["Si", 0.4995, 0.3333, 0.0548], ["Si", 0.6663, 0.6676, 0.0538], ["Si", 0.8324, 0.9985, 0.0553], ["Si", 0.6672, 0.1671, 0.0563], ["Si", 0.8333, 0.5003, 0.0546], ["Si", 0.9995, 0.8337, 0.0545], ["Si", 0.0004, 0.3342, 0.0558], ["C", 0.1667, 0.5, 0.0692], ["C", 0.3333, 0.8333, 0.0692], ["C", 0.1667, 1.0, 0.0692], ["C", 0.3333, 0.3333, 0.0692], ["C", 0.5, 0.6667, 0.0692], ["C", 0.5, 0.1667, 0.0692], ["C", 0.6667, 0.5, 0.0692], ["C", 0.8333, 0.8333, 0.0692], ["C", 0.6667, 1.0, 0.0692], ["C", 0.8333, 0.3333, 0.0692], ["C", 0.0, 0.6667, 0.0692], ["C", 0.0, 0.1667, 0.0692], ["Si", 0.1667, 0.5, 0.1108], ["Si", 0.3333, 0.8333, 0.1108], ["Si", 0.1667, 1.0, 0.1108], ["Si", 0.3333, 0.3333, 0.1108], ["Si", 0.5, 0.6667, 0.1108], ["Si", 0.5, 0.1667, 0.1108], ["Si", 0.6667, 0.5, 0.1108], ["Si", 0.8333, 0.8333, 0.1108], ["Si", 0.6667, 1.0, 0.1108], ["Si", 0.8333, 0.3333, 0.1108], ["Si", 0.0, 0.6667, 0.1108], ["Si", 0.0, 0.1667, 0.1108], ["C", 0.1667, 0.6667, 0.1247], ["C", 0.3333, 0.0, 0.1247], ["C", 0.1667, 0.1667, 0.1247], ["C", 0.3333, 0.5, 0.1247], ["C", 0.5, 0.8333, 0.1247], ["C", 0.5, 0.3333, 0.1247], ["C", 0.6667, 0.6667, 0.1247], ["C", 0.8333, 0.0, 0.1247], ["C", 0.6667, 0.1667, 0.1247], ["C", 0.8333, 0.5, 0.1247], ["C", 0.0, 0.8333, 0.1247], ["C", 0.0, 0.3333, 0.1247], ["Si", 0.1667, 0.6667, 0.1663], ["Si", 0.3333, 0.0, 0.1663], ["Si", 0.1667, 0.1667, 0.1663], ["Si", 0.3333, 0.5, 0.1663], ["Si", 0.5, 0.8333, 0.1663], ["Si", 0.5, 0.3333, 0.1663], ["Si", 0.6667, 0.6667, 0.1663], ["Si", 0.8333, 0.0, 0.1663], ["Si", 0.6667, 0.1667, 0.1663], ["Si", 0.8333, 0.5, 0.1663], ["Si", 0.0, 0.8333, 0.1663], ["Si", 0.0, 0.3333, 0.1663], ["C", 1.0, 0.5, 0.18], ["C", 0.1667, 0.8333, 0.18], ["C", 0.0, 0.0, 0.18], ["C", 0.1667, 0.3333, 0.18], ["C", 0.3333, 0.6667, 0.18], ["C", 0.3333, 0.1667, 0.18], ["C", 0.5, 0.5, 0.18], ["C", 0.6667, 0.8333, 0.18], ["C", 0.5, 1.0, 0.18], ["C", 0.6667, 0.3333, 0.18], ["C", 0.8333, 0.6667, 0.18], ["C", 0.8333, 0.1667, 0.18], ["Si", 1.0, 0.5, 0.2217], ["Si", 0.1667, 0.8333, 0.2217], ["Si", 0.0, 0.0, 0.2217], ["Si", 0.1667, 0.3333, 0.2217], ["Si", 0.3333, 0.6667, 0.2217], ["Si", 0.3333, 0.1667, 0.2217], ["Si", 0.5, 0.5, 0.2217], ["Si", 0.6667, 0.8333, 0.2217], ["Si", 0.5, 1.0, 0.2217], ["Si", 0.6667, 0.3333, 0.2217], ["Si", 0.8333, 0.6667, 0.2217], ["Si", 0.8333, 0.1667, 0.2217], ["C", 0.1667, 0.6667, 0.2356], ["C", 0.3333, 0.0, 0.2356], ["C", 0.1667, 0.1667, 0.2356], ["C", 0.3333, 0.5, 0.2356], ["C", 0.5, 0.8333, 0.2356], ["C", 0.5, 0.3333, 0.2356], ["C", 0.6667, 0.6667, 0.2356], ["C", 0.8333, 0.0, 0.2356], ["C", 0.6667, 0.1667, 0.2356], ["C", 0.8333, 0.5, 0.2356], ["C", 0.0, 0.8333, 0.2356], ["C", 0.0, 0.3333, 0.2356], ["H", 0.1667, 0.6667, 0.2591], ["H", 0.3333, 0.0, 0.2591], ["H", 0.1667, 0.1667, 0.2591], ["H", 0.3333, 0.5, 0.2591], ["H", 0.5, 0.8333, 0.2591], ["H", 0.5, 0.3333, 0.2591], ["H", 0.6667, 0.6667, 0.2591], ["H", 0.8333, 0.0, 0.2591], ["H", 0.6667, 0.1667, 0.2591], ["H", 0.8333, 0.5, 0.2591], ["H", 0.0, 0.8333, 0.2591], ["H", 0.0, 0.3333, 0.2591], ["Be", 0.8964, 0.4083, 0.791], ["O", 0.1933, 0.0058, 0.9207], ["N", 0.6918, 0.2146, 0.7345], ["Be", 0.1446, 0.4876, 0.8254], ["O", 0.7976, 0.2267, 0.8685], ["O", 0.4012, 0.8746, 0.7333], ["N", 0.216, 0.3938, 0.6416], ["B", 0.1343, 0.4551, 0.6567], ["O", 0.1921, 0.1261, 0.6835], ["N", 0.7542, 0.8296, 0.8155], ["B", 0.4811, 0.1062, 0.8497], ["O", 0.5018, 0.0044, 0.6388], ["O", 0.9653, 0.4535, 0.9621], ["O", 0.2529, 0.6701, 0.8858], ["B", 0.0677, 0.9155, 0.9051], ["B", 0.4008, 0.8484, 0.7042], ["B", 0.1815, 0.1007, 0.6524], ["N", 0.0829, 0.2123, 0.92], ["Be", 0.3708, 0.4529, 0.8296], ["Be", 0.2387, 0.8757, 0.7234], ["Be", 0.9608, 0.3101, 0.8703], ["O", 0.7818, 0.2934, 0.6833], ["O", 0.0166, 0.0493, 0.9639], ["Be", 0.7609, 0.456, 0.8336], ["B", 0.5677, 0.6456, 0.8893], ["B", 0.2278, 0.9979, 0.9493], ["O", 0.3437, 0.7248, 0.64], ["Be", 0.5865, 0.5602, 0.6862], ["B", 0.0162, 0.299, 0.7809], ["B", 0.6376, 0.8874, 0.7571], ["O", 0.2872, 0.0403, 0.7232], ["Be", 0.2203, 0.7534, 0.6585], ["O", 0.9126, 0.5617, 0.7785], ["O", 0.6912, 0.4309, 0.8639], ["O", 0.4422, 0.8121, 0.9215], ["O", 0.5168, 0.8632, 0.6881], ["N", 0.9663, 0.8127, 0.7941], ["O", 0.6687, 0.3005, 0.9641], ["B", 0.1429, 0.5388, 0.8792], ["Be", 0.0989, 0.8878, 0.7717], ["O", 0.2965, 0.4606, 0.9234], ["O", 0.1599, 0.4917, 0.685], ["B", 0.5867, 0.2293, 0.7456], ["O", 0.7849, 0.0686, 0.6813], ["N", 0.3142, 0.141, 0.6384], ["O", 0.97, 0.9465, 0.7077], ["O", 0.5209, 0.8269, 0.8203], ["Be", 0.8223, 0.5676, 0.7014], ["N", 0.1985, 0.0768, 0.7765], ["Be", 0.7302, 0.2187, 0.8383], ["B", 0.3219, 0.4241, 0.9515], ["O", 0.5056, 0.041, 0.9658], ["N", 0.1073, 0.7861, 0.6404], ["Be", 0.6801, 0.6559, 0.8228], ["Be", 0.6316, 0.3295, 0.6733], ["O", 0.9783, 0.7793, 0.9098], ["B", 0.7896, 0.3247, 0.7136], ["O", 0.6195, 0.2982, 0.6385], ["O", 0.0913, 0.2227, 0.7803], ["Be", 0.3088, 0.8285, 0.7653], ["O", 0.0461, 0.4933, 0.6404], ["O", 0.2715, 0.8156, 0.6905], ["O", 0.9478, 0.7074, 0.6836], ["Be", 0.342, 0.1325, 0.6958], ["O", 0.2687, 0.2793, 0.8248], ["N", 0.6352, 0.8715, 0.9595], ["N", 0.6932, 0.1588, 0.9267], ["O", 0.0231, 0.189, 0.8659], ["O", 0.8326, 0.6665, 0.7302], ["Be", 0.6653, 0.1672, 0.8919], ["O", 0.7885, 0.5958, 0.8178], ["Be", 0.4976, 0.8606, 0.6531], ["B", 0.6069, 0.1611, 0.9504], ["B", 0.9045, 0.8834, 0.8107], ["O", 0.794, 0.3513, 0.8175], ["O", 0.5359, 0.53, 0.8322], ["B", 0.1362, 0.1518, 0.7599], ["O", 0.0548, 0.4166, 0.7983], ["O", 0.3079, 0.1295, 0.9642], ["O", 0.3329, 0.6963, 0.7768], ["B", 0.0153, 0.0555, 0.8555], ["Be", 0.5475, 0.4513, 0.8618], ["N", 0.6389, 0.5794, 0.8913], ["Be", 0.2898, 0.5107, 0.7028], ["Be", 0.3306, 0.1131, 0.7527], ["N", 0.666, 0.9793, 0.7831], ["O", 0.4833, 0.6952, 0.8822], ["O", 0.4068, 0.4941, 0.6829], ["O", 0.4578, 0.4864, 0.9627], ["Be", 0.724, 0.0419, 0.9468], ["O", 0.4887, 0.1877, 0.6834], ["O", 0.6518, 0.8149, 0.6391], ["O", 0.3688, 0.6896, 0.9653], ["O", 0.181, 0.8674, 0.9633], ["Be", 0.8331, 0.3085, 0.9501], ["B", 0.7973, 0.1836, 0.668], ["B", 0.4876, 0.7927, 0.9494], ["O", 0.0456, 0.042, 0.6396], ["O", 0.0104, 0.0254, 0.8255], ["B", 0.3427, 0.2333, 0.8449], ["B", 0.1585, 0.368, 0.9148], ["B", 0.6582, 0.8824, 0.8077], ["O", 0.8411, 0.1701, 0.9668], ["O", 0.5172, 0.1203, 0.8779], ["B", 0.892, 0.6587, 0.7961], ["N", 0.8392, 0.734, 0.6392], ["Be", 0.7545, 0.1167, 0.7556], ["B", 0.3637, 0.454, 0.6538], ["B", 0.0472, 0.1339, 0.8937], ["O", 0.8417, 0.6666, 0.9616], ["O", 0.3955, 0.3232, 0.8681], ["O", 0.5778, 0.0931, 0.8295], ["O", 0.084, 0.4157, 0.8977], ["Be", 0.3883, 0.692, 0.8086], ["Be", 0.5238, 0.9774, 0.8038], ["Be", 0.4676, 0.1454, 0.6503], ["O", 0.8741, 0.4663, 0.7206], ["O", 0.7051, 0.7353, 0.6839], ["N", 0.3648, 0.1188, 0.8353], ["O", 0.3249, 0.5616, 0.734], ["B", 0.0937, 0.1837, 0.9511], ["O", 0.892, 0.2608, 0.7673], ["O", 0.7184, 0.9735, 0.7342], ["O", 0.833, 0.2073, 0.6388], ["O", 0.4858, 0.2422, 0.7573], ["O", 0.0634, 0.4849, 0.8538], ["O", 0.1539, 0.806, 0.7527], ["N", 0.0338, 0.0021, 0.8829], ["O", 0.4847, 0.4925, 0.6367], ["B", 0.4003, 0.6626, 0.7538], ["O", 0.5521, 0.7403, 0.7536], ["B", 0.7265, 0.509, 0.8909], ["B", 0.7347, 0.7619, 0.6545], ["B", 0.3896, 0.7254, 0.8984], ["Be", 0.8748, 0.7824, 0.7055], ["Be", 0.3235, 0.0508, 0.8034], ["Be", 0.8971, 0.5854, 0.745], ["Be", 0.8855, 0.6516, 0.9304], ["B", 0.9702, 0.7454, 0.6547], ["O", 0.1268, 0.1706, 0.731], ["Be", 0.1542, 0.1557, 0.8058], ["O", 0.3046, 0.5503, 0.8255], ["N", 0.1909, 0.3173, 0.9664], ["O", 0.8134, 0.5097, 0.9112], ["O", 0.6657, 0.4745, 0.6876], ["B", 0.0884, 0.0699, 0.7075], ["O", 0.3786, 0.9598, 0.7885], ["Be", 0.6803, 0.9527, 0.7011]]}, "structure_after_r2scan": {"lattice_angstrom": [[9.228, 5.328, 0.0], [-9.228, 5.328, 0.0], [0.0, 0.0, 45.432]], "sites_fractional": [["Si", 0.009, 0.4994, 0.6057], ["Si", 0.1524, 0.8245, 0.6041], ["Si", 0.0106, 0.0092, 0.6044], ["Si", 0.1765, 0.343, 0.6037], ["Si", 0.334, 0.6765, 0.6027], ["Si", 0.3306, 0.1617, 0.6022], ["Si", 0.4974, 0.4983, 0.6008], ["Si", 0.6667, 0.832, 0.6014], ["Si", 0.5, 0.0016, 0.6024], ["Si", 0.662, 0.3315, 0.605], ["Si", 0.8334, 0.6787, 0.6036], ["Si", 0.834, 0.1701, 0.6049], ["C", 0.1649, 0.666, 0.589], ["C", 0.3291, 0.9933, 0.5894], ["C", 0.1705, 0.1739, 0.5891], ["C", 0.3364, 0.5089, 0.5886], ["C", 0.5033, 0.8373, 0.5889], ["C", 0.4993, 0.3321, 0.5889], ["C", 0.6647, 0.6655, 0.5884], ["C", 0.8368, 0.0026, 0.5917], ["C", 0.668, 0.1692, 0.5898], ["C", 0.8361, 0.5035, 0.5942], ["C", 0.9994, 0.8397, 0.5885], ["C", 0.0025, 0.333, 0.5905], ["Si", 0.1661, 0.6662, 0.5478], ["Si", 0.332, 0.998, 0.548], ["Si", 0.1671, 0.168, 0.5478], ["Si", 0.3334, 0.5017, 0.5474], ["Si", 0.5002, 0.8338, 0.5474], ["Si", 0.4998, 0.3325, 0.5477], ["Si", 0.6664, 0.6662, 0.5472], ["Si", 0.8347, 0.0009, 0.5485], ["Si", 0.6669, 0.1673, 0.5482], ["Si", 0.8341, 0.5004, 0.5493], ["Si", 0.0004, 0.835, 0.5477], ["Si", 0.0006, 0.3332, 0.5484], ["C", 0.1667, 0.5, 0.534], ["C", 0.3333, 0.8333, 0.534], ["C", 0.1667, 1.0, 0.534], ["C", 0.3333, 0.3333, 0.534], ["C", 0.5, 0.6667, 0.534], ["C", 0.5, 0.1667, 0.534], ["C", 0.6667, 0.5, 0.534], ["C", 0.8333, 0.8333, 0.534], ["C", 0.6667, 1.0, 0.534], ["C", 0.8333, 0.3333, 0.534], ["C", 0.0, 0.6667, 0.534], ["C", 0.0, 0.1667, 0.534], ["Si", 0.1667, 0.5, 0.4924], ["Si", 0.3333, 0.8333, 0.4924], ["Si", 0.1667, 1.0, 0.4924], ["Si", 0.3333, 0.3333, 0.4924], ["Si", 0.5, 0.6667, 0.4924], ["Si", 0.5, 0.1667, 0.4924], ["Si", 0.6667, 0.5, 0.4924], ["Si", 0.8333, 0.8333, 0.4924], ["Si", 0.6667, 1.0, 0.4924], ["Si", 0.8333, 0.3333, 0.4924], ["Si", 0.0, 0.6667, 0.4924], ["Si", 0.0, 0.1667, 0.4924], ["C", 0.1667, 0.6667, 0.4785], ["C", 0.3333, 0.0, 0.4785], ["C", 0.1667, 0.1667, 0.4785], ["C", 0.3333, 0.5, 0.4785], ["C", 0.5, 0.8333, 0.4785], ["C", 0.5, 0.3333, 0.4785], ["C", 0.6667, 0.6667, 0.4785], ["C", 0.8333, 0.0, 0.4785], ["C", 0.6667, 0.1667, 0.4785], ["C", 0.8333, 0.5, 0.4785], ["C", 0.0, 0.8333, 0.4785], ["C", 0.0, 0.3333, 0.4785], ["Si", 0.1667, 0.6667, 0.4369], ["Si", 0.3333, 0.0, 0.4369], ["Si", 0.1667, 0.1667, 0.4369], ["Si", 0.3333, 0.5, 0.4369], ["Si", 0.5, 0.8333, 0.4369], ["Si", 0.5, 0.3333, 0.4369], ["Si", 0.6667, 0.6667, 0.4369], ["Si", 0.8333, 0.0, 0.4369], ["Si", 0.6667, 0.1667, 0.4369], ["Si", 0.8333, 0.5, 0.4369], ["Si", 0.0, 0.8333, 0.4369], ["Si", 0.0, 0.3333, 0.4369], ["C", 1.0, 0.5, 0.4232], ["C", 0.1667, 0.8333, 0.4232], ["C", 0.0, 0.0, 0.4232], ["C", 0.1667, 0.3333, 0.4232], ["C", 0.3333, 0.6667, 0.4232], ["C", 0.3333, 0.1667, 0.4232], ["C", 0.5, 0.5, 0.4232], ["C", 0.6667, 0.8333, 0.4232], ["C", 0.5, 1.0, 0.4232], ["C", 0.6667, 0.3333, 0.4232], ["C", 0.8333, 0.6667, 0.4232], ["C", 0.8333, 0.1667, 0.4232], ["Si", 1.0, 0.5, 0.3815], ["Si", 0.1667, 0.8333, 0.3815], ["Si", 0.0, 0.0, 0.3815], ["Si", 0.1667, 0.3333, 0.3815], ["Si", 0.3333, 0.6667, 0.3815], ["Si", 0.3333, 0.1667, 0.3815], ["Si", 0.5, 0.5, 0.3815], ["Si", 0.6667, 0.8333, 0.3815], ["Si", 0.5, 1.0, 0.3815], ["Si", 0.6667, 0.3333, 0.3815], ["Si", 0.8333, 0.6667, 0.3815], ["Si", 0.8333, 0.1667, 0.3815], ["C", 0.1667, 0.6667, 0.3676], ["C", 0.3333, 0.0, 0.3676], ["C", 0.1667, 0.1667, 0.3676], ["C", 0.3333, 0.5, 0.3676], ["C", 0.5, 0.8333, 0.3676], ["C", 0.5, 0.3333, 0.3676], ["C", 0.6667, 0.6667, 0.3676], ["C", 0.8333, 0.0, 0.3676], ["C", 0.6667, 0.1667, 0.3676], ["C", 0.8333, 0.5, 0.3676], ["C", 0.0, 0.8333, 0.3676], ["C", 0.0, 0.3333, 0.3676], ["H", 0.1667, 0.6667, 0.3441], ["H", 0.3333, 0.0, 0.3441], ["H", 0.1667, 0.1667, 0.3441], ["H", 0.3333, 0.5, 0.3441], ["H", 0.5, 0.8333, 0.3441], ["H", 0.5, 0.3333, 0.3441], ["H", 0.6667, 0.6667, 0.3441], ["H", 0.8333, 0.0, 0.3441], ["H", 0.6667, 0.1667, 0.3441], ["H", 0.8333, 0.5, 0.3441], ["H", 0.0, 0.8333, 0.3441], ["H", 0.0, 0.3333, 0.3441], ["Si", 0.9926, 0.4905, 0.9972], ["Si", 0.166, 0.8347, 0.9998], ["Si", 0.9995, 0.0045, 0.0003], ["Si", 0.1683, 0.3298, 0.003], ["Si", 0.3361, 0.6703, 0.0006], ["Si", 0.3259, 0.1571, 0.0003], ["Si", 0.4924, 0.4966, 0.9987], ["Si", 0.6593, 0.8384, 0.9965], ["Si", 0.4991, 0.0059, 0.0017], ["Si", 0.6651, 0.3291, 0.0004], ["Si", 0.832, 0.6641, 0.9966], ["Si", 0.8357, 0.1667, 0.0024], ["C", 0.1623, 0.6632, 0.0111], ["C", 0.331, 0.9974, 0.0152], ["C", 0.1657, 0.1629, 0.0158], ["C", 0.3325, 0.5015, 0.0145], ["C", 0.4984, 0.8375, 0.0143], ["C", 0.4958, 0.3296, 0.0117], ["C", 0.6627, 0.667, 0.0099], ["C", 0.8296, 0.9962, 0.0134], ["C", 0.668, 0.1672, 0.0154], ["C", 0.8304, 0.4982, 0.0128], ["C", 0.9972, 0.8336, 0.0122], ["C", 0.0017, 0.3329, 0.0146], ["Si", 0.1653, 0.6656, 0.0544], ["Si", 0.3327, 0.9993, 0.056], ["Si", 0.1664, 0.1652, 0.0563], ["Si", 0.3334, 0.5006, 0.0557], ["Si", 0.5001, 0.8343, 0.0555], ["Si", 0.4992, 0.3327, 0.0548], ["Si", 0.6659, 0.667, 0.0537], ["Si", 0.832, 0.9981, 0.0552], ["Si", 0.667, 0.1668, 0.0561], ["Si", 0.8329, 0.4997, 0.0546], ["Si", 0.9992, 0.8334, 0.0546], ["Si", 0.0003, 0.3337, 0.0557], ["C", 0.1667, 0.5, 0.0692], ["C", 0.3333, 0.8333, 0.0692], ["C", 0.1667, 1.0, 0.0692], ["C", 0.3333, 0.3333, 0.0692], ["C", 0.5, 0.6667, 0.0692], ["C", 0.5, 0.1667, 0.0692], ["C", 0.6667, 0.5, 0.0692], ["C", 0.8333, 0.8333, 0.0692], ["C", 0.6667, 1.0, 0.0692], ["C", 0.8333, 0.3333, 0.0692], ["C", 0.0, 0.6667, 0.0692], ["C", 0.0, 0.1667, 0.0692], ["Si", 0.1667, 0.5, 0.1108], ["Si", 0.3333, 0.8333, 0.1108], ["Si", 0.1667, 1.0, 0.1108], ["Si", 0.3333, 0.3333, 0.1108], ["Si", 0.5, 0.6667, 0.1108], ["Si", 0.5, 0.1667, 0.1108], ["Si", 0.6667, 0.5, 0.1108], ["Si", 0.8333, 0.8333, 0.1108], ["Si", 0.6667, 1.0, 0.1108], ["Si", 0.8333, 0.3333, 0.1108], ["Si", 0.0, 0.6667, 0.1108], ["Si", 0.0, 0.1667, 0.1108], ["C", 0.1667, 0.6667, 0.1247], ["C", 0.3333, 0.0, 0.1247], ["C", 0.1667, 0.1667, 0.1247], ["C", 0.3333, 0.5, 0.1247], ["C", 0.5, 0.8333, 0.1247], ["C", 0.5, 0.3333, 0.1247], ["C", 0.6667, 0.6667, 0.1247], ["C", 0.8333, 0.0, 0.1247], ["C", 0.6667, 0.1667, 0.1247], ["C", 0.8333, 0.5, 0.1247], ["C", 0.0, 0.8333, 0.1247], ["C", 0.0, 0.3333, 0.1247], ["Si", 0.1667, 0.6667, 0.1663], ["Si", 0.3333, 0.0, 0.1663], ["Si", 0.1667, 0.1667, 0.1663], ["Si", 0.3333, 0.5, 0.1663], ["Si", 0.5, 0.8333, 0.1663], ["Si", 0.5, 0.3333, 0.1663], ["Si", 0.6667, 0.6667, 0.1663], ["Si", 0.8333, 0.0, 0.1663], ["Si", 0.6667, 0.1667, 0.1663], ["Si", 0.8333, 0.5, 0.1663], ["Si", 0.0, 0.8333, 0.1663], ["Si", 0.0, 0.3333, 0.1663], ["C", 1.0, 0.5, 0.18], ["C", 0.1667, 0.8333, 0.18], ["C", 0.0, 0.0, 0.18], ["C", 0.1667, 0.3333, 0.18], ["C", 0.3333, 0.6667, 0.18], ["C", 0.3333, 0.1667, 0.18], ["C", 0.5, 0.5, 0.18], ["C", 0.6667, 0.8333, 0.18], ["C", 0.5, 1.0, 0.18], ["C", 0.6667, 0.3333, 0.18], ["C", 0.8333, 0.6667, 0.18], ["C", 0.8333, 0.1667, 0.18], ["Si", 1.0, 0.5, 0.2217], ["Si", 0.1667, 0.8333, 0.2217], ["Si", 0.0, 0.0, 0.2217], ["Si", 0.1667, 0.3333, 0.2217], ["Si", 0.3333, 0.6667, 0.2217], ["Si", 0.3333, 0.1667, 0.2217], ["Si", 0.5, 0.5, 0.2217], ["Si", 0.6667, 0.8333, 0.2217], ["Si", 0.5, 1.0, 0.2217], ["Si", 0.6667, 0.3333, 0.2217], ["Si", 0.8333, 0.6667, 0.2217], ["Si", 0.8333, 0.1667, 0.2217], ["C", 0.1667, 0.6667, 0.2356], ["C", 0.3333, 0.0, 0.2356], ["C", 0.1667, 0.1667, 0.2356], ["C", 0.3333, 0.5, 0.2356], ["C", 0.5, 0.8333, 0.2356], ["C", 0.5, 0.3333, 0.2356], ["C", 0.6667, 0.6667, 0.2356], ["C", 0.8333, 0.0, 0.2356], ["C", 0.6667, 0.1667, 0.2356], ["C", 0.8333, 0.5, 0.2356], ["C", 0.0, 0.8333, 0.2356], ["C", 0.0, 0.3333, 0.2356], ["H", 0.1667, 0.6667, 0.2591], ["H", 0.3333, 0.0, 0.2591], ["H", 0.1667, 0.1667, 0.2591], ["H", 0.3333, 0.5, 0.2591], ["H", 0.5, 0.8333, 0.2591], ["H", 0.5, 0.3333, 0.2591], ["H", 0.6667, 0.6667, 0.2591], ["H", 0.8333, 0.0, 0.2591], ["H", 0.6667, 0.1667, 0.2591], ["H", 0.8333, 0.5, 0.2591], ["H", 0.0, 0.8333, 0.2591], ["H", 0.0, 0.3333, 0.2591], ["Be", 0.8961, 0.3931, 0.7939], ["O", 0.1933, 0.9938, 0.9208], ["N", 0.7269, 0.2057, 0.7385], ["Be", 0.1358, 0.4374, 0.8199], ["O", 0.7972, 0.1946, 0.8671], ["O", 0.3771, 0.8129, 0.7322], ["N", 0.2137, 0.3844, 0.6418], ["B", 0.13, 0.441, 0.6573], ["O", 0.1992, 0.0953, 0.6853], ["N", 0.7454, 0.7934, 0.8171], ["B", 0.4764, 0.0513, 0.8488], ["O", 0.5001, 0.9982, 0.6392], ["O", 0.9642, 0.4544, 0.9624], ["O", 0.2639, 0.6445, 0.8809], ["B", 0.0694, 0.8976, 0.9053], ["B", 0.3845, 0.8071, 0.7025], ["B", 0.187, 0.0871, 0.6533], ["N", 0.0839, 0.199, 0.9191], ["Be", 0.3707, 0.4067, 0.8289], ["Be", 0.2275, 0.8371, 0.7219], ["Be", 0.9606, 0.282, 0.8684], ["O", 0.8113, 0.2724, 0.6865], ["O", 0.0137, 0.0437, 0.964], ["Be", 0.7606, 0.4261, 0.8361], ["B", 0.5649, 0.603, 0.8923], ["B", 0.2274, 0.9907, 0.9497], ["O", 0.3375, 0.7158, 0.639], ["Be", 0.5811, 0.5574, 0.6875], ["B", 0.0244, 0.2488, 0.7768], ["B", 0.6186, 0.8374, 0.7556], ["O", 0.3018, 0.0048, 0.7253], ["Be", 0.2049, 0.7277, 0.657], ["O", 0.9204, 0.5409, 0.7811], ["O", 0.6978, 0.3974, 0.867], ["O", 0.4393, 0.7881, 0.9194], ["O", 0.5015, 0.8326, 0.6863], ["N", 0.9615, 0.7856, 0.7952], ["O", 0.6662, 0.298, 0.9638], ["B", 0.1491, 0.5154, 0.8746], ["Be", 0.089, 0.858, 0.7711], ["O", 0.2946, 0.4466, 0.922], ["O", 0.1486, 0.4644, 0.6863], ["B", 0.6149, 0.2084, 0.7499], ["O", 0.7739, 0.0295, 0.681], ["N", 0.3203, 0.1363, 0.6392], ["O", 0.9896, 0.9399, 0.7161], ["O", 0.506, 0.7809, 0.8184], ["Be", 0.8201, 0.555, 0.7051], ["N", 0.2077, 0.0417, 0.7783], ["Be", 0.7242, 0.1805, 0.837], ["B", 0.3181, 0.4168, 0.9509], ["O", 0.505, 0.0391, 0.9656], ["N", 0.0992, 0.7761, 0.6405], ["Be", 0.675, 0.6191, 0.8257], ["Be", 0.6148, 0.3311, 0.6739], ["O", 0.9828, 0.7605, 0.9102], ["B", 0.8145, 0.3119, 0.7155], ["O", 0.6242, 0.2977, 0.6402], ["O", 0.1409, 0.221, 0.7819], ["Be", 0.2908, 0.7798, 0.7634], ["O", 0.0518, 0.494, 0.6413], ["O", 0.2561, 0.7842, 0.6895], ["O", 0.9472, 0.7028, 0.6849], ["Be", 0.3494, 0.1061, 0.699], ["O", 0.2743, 0.2336, 0.8289], ["N", 0.6328, 0.8675, 0.9589], ["N", 0.6912, 0.1562, 0.9262], ["O", 0.0281, 0.1704, 0.865], ["O", 0.8499, 0.6574, 0.7336], ["Be", 0.6668, 0.1401, 0.891], ["O", 0.7913, 0.5686, 0.8208], ["Be", 0.4891, 0.8492, 0.6521], ["B", 0.6049, 0.1587, 0.9497], ["B", 0.8966, 0.853, 0.8115], ["O", 0.7853, 0.3199, 0.818], ["O", 0.5328, 0.4876, 0.836], ["B", 0.175, 0.14, 0.7619], ["O", 0.0263, 0.3578, 0.7943], ["O", 0.3037, 0.1235, 0.9642], ["O", 0.3083, 0.6511, 0.7768], ["B", 0.0129, 0.0323, 0.8554], ["Be", 0.5445, 0.4057, 0.8656], ["N", 0.6292, 0.5302, 0.8957], ["Be", 0.274, 0.4726, 0.7039], ["Be", 0.3544, 0.0534, 0.7571], ["N", 0.6564, 0.9325, 0.7814], ["O", 0.4907, 0.6616, 0.8836], ["O", 0.4002, 0.4784, 0.6835], ["O", 0.4535, 0.4806, 0.9625], ["Be", 0.7213, 0.0393, 0.947], ["O", 0.4939, 0.1806, 0.6848], ["O", 0.6474, 0.8095, 0.6381], ["O", 0.3673, 0.685, 0.965], ["O", 0.1804, 0.8613, 0.9639], ["Be", 0.8307, 0.3132, 0.9493], ["B", 0.8037, 0.1558, 0.6701], ["B", 0.4861, 0.7828, 0.9484], ["O", 0.0511, 0.0346, 0.6406], ["O", 0.0029, 0.9983, 0.8255], ["B", 0.3451, 0.1794, 0.848], ["B", 0.157, 0.353, 0.9131], ["B", 0.6465, 0.8381, 0.8068], ["O", 0.8383, 0.1692, 0.9664], ["O", 0.5172, 0.0638, 0.8766], ["B", 0.8911, 0.6326, 0.7982], ["N", 0.8322, 0.7258, 0.6405], ["Be", 0.762, 0.0665, 0.7519], ["B", 0.3603, 0.4443, 0.6539], ["B", 0.0508, 0.1165, 0.8933], ["O", 0.8407, 0.6589, 0.9617], ["O", 0.4058, 0.2631, 0.8716], ["O", 0.5751, 0.0517, 0.8268], ["O", 0.0834, 0.3983, 0.8948], ["Be", 0.3764, 0.6444, 0.807], ["Be", 0.5187, 0.9381, 0.8003], ["Be", 0.4724, 0.1368, 0.6512], ["O", 0.8848, 0.4582, 0.7216], ["O", 0.6858, 0.7331, 0.6838], ["N", 0.3533, 0.0583, 0.8367], ["O", 0.2988, 0.5037, 0.7362], ["B", 0.0921, 0.1766, 0.9508], ["O", 0.922, 0.1642, 0.7593], ["O", 0.6923, 0.9158, 0.7316], ["O", 0.8382, 0.1888, 0.6404], ["O", 0.5024, 0.2002, 0.7613], ["O", 0.0701, 0.4573, 0.8491], ["O", 0.1283, 0.7591, 0.7507], ["N", 0.0337, 0.9824, 0.8829], ["O", 0.4833, 0.4883, 0.6371], ["B", 0.3767, 0.6126, 0.7541], ["O", 0.5282, 0.688, 0.7545], ["B", 0.7293, 0.4745, 0.894], ["B", 0.7262, 0.7558, 0.6544], ["B", 0.3942, 0.6986, 0.8966], ["Be", 0.9158, 0.7798, 0.7114], ["Be", 0.312, 0.0071, 0.8037], ["Be", 0.9427, 0.5936, 0.7463], ["Be", 0.892, 0.6357, 0.9318], ["B", 0.9646, 0.7389, 0.6555], ["O", 0.1759, 0.166, 0.7328], ["Be", 0.1608, 0.1227, 0.8074], ["O", 0.2962, 0.4919, 0.8202], ["N", 0.1865, 0.3125, 0.9657], ["O", 0.8254, 0.4886, 0.9137], ["O", 0.6634, 0.4736, 0.6902], ["B", 0.1115, 0.0591, 0.7112], ["O", 0.3709, 0.9265, 0.784], ["Be", 0.672, 0.889, 0.6972]]}, "definitions": "The barrier for holes is the channel's valence edge less the insulator's, and that for electrons is the insulator's conduction edge less the channel's. By our own rule, the glass's valence edge passes over one filled level for every 20 anions, which in oxides usually puts it 0.2 to 0.7 eV under the highest, and with nitrogen can put it further. Its conduction edge passes over up to as many empty levels that are spread over fewer than ten atoms.", "run_times": ["r²SCAN and HSE06 on the channel's crystal (8 atoms): 8 s on 16 vCPUs (Intel Xeon).", "melt, quench and vibrations of the glass with PET-MAD, 6 runs (145 atoms): 2,279 to 2,402 s each on 4 vCPUs (AMD EPYC, Intel Xeon).", "r²SCAN relaxation of the glass in the DFT code, 6 runs (145 atoms): 237 to 448 s each on 16 vCPUs (Intel Xeon).", "levels of the glass in the DFT code, once with HSE06 and twice with dielectric-dependent PBE0, 6 runs (145 atoms): 210 to 900 s each on 16 vCPUs (Intel Xeon).", "melt and quench of the insulator on the channel with PET-MAD, 10 runs (316 atoms): 1,081 to 1,471 s each on 16 vCPUs (AMD EPYC, Intel Xeon).", "r²SCAN relaxation of the stack in the DFT code, 10 runs (412 atoms): 221 to 407 s each on 16 vCPUs (Intel Xeon)."]}